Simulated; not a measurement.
{"formula": "AlPO4", "space_group": "C2", "property": "relaxed structure and formation energy", "method": {"name": "r²SCAN", "program": "dft", "known_error": "On oxides and halides in our tests, it missed measured formation enthalpies by 0.07 eV per atom and volumes by 1% on average. Its competing phases and elements may have used any of our builds. Put on one zero, their energies agreed within 0.13 meV per atom in nine of ten, but about one magnetic run in fifty ended in another state."}, "notes": ["The hull is built from a list of measured and predicted phases of these elements, in the same method. Most of those were relaxed by a learned potential and then loosely by DFT, which in a few left the potential's cell as it was.", "A label such as Al1 counts that element's sites, in the structure's order.", "The formation energy is relative to fcc Al, black P (measured enthalpies usually start from red P or else from white P, which lies higher) and O₂ molecules.", "A real form can lie above another if it is made at high pressure or temperature. DFT can also misrank two forms, as r²SCAN puts rutile above anatase, and hcp Co above bcc.", "The gap in r²SCAN is typically 20 to 30% too narrow, by our tests."], "caution": "Some of these results are doubtful; see the notes after them.", "structure": {"cell": {"a": 16.667, "b": 5.137, "c": 13.603, "beta": 91.35}, "sites": [["Al", "4c", 0.0494, 0, 0.2315], ["Al", "4c", 0.1483, 0.3942, 0.537], ["Al", "4c", 0.1679, 0.512, 0.9148], ["P", "4c", 0.054, 0.5002, 0.731], ["P", "4c", 0.146, 1.0114, 0.0391], ["P", "4c", 0.1649, 0.8946, 0.4129], ["O", "4c", 0.014, 0.3169, 0.2419], ["O", "4c", 0.0262, 0.7815, 0.7413], ["O", "4c", 0.0809, 0.9497, 0.1121], ["O", "4c", 0.0772, 0.4512, 0.6249], ["O", "4c", 0.1401, 0.6189, 0.4414], ["O", "4c", 0.1322, 0.0848, 0.4888], ["O", "4c", 0.1337, 0.2877, 1.0001], ["O", "4c", 0.1272, 0.4536, 0.7986], ["O", "4c", 0.1313, 0.9569, 0.3109], ["O", "4c", 0.1399, 0.8215, 0.9528], ["O", "4c", 0.2283, 0.987, 0.0908], ["O", "4c", 0.2438, 0.4171, 0.5902]], "relaxed_in": "r²SCAN", "before_relaxation": {"source": "a measured one from the Crystallography Open Database", "space_group": "C2", "cell": {"a": 16.444, "b": 5.108, "c": 13.485, "beta": 91.74}, "sites": [["Al", "4c", 0.0446, 0, 0.2349], ["Al", "4c", 0.1466, 0.4614, 0.5358], ["Al", "4c", 0.1735, 0.4445, 0.9191], ["P", "4c", 0.0631, 0.5181, 0.7364], ["P", "4c", 0.1444, 0.928, 0.0387], ["P", "4c", 0.166, 0.9537, 0.4102], ["O", "4c", 0.0138, 0.3386, 0.2454], ["O", "4c", 0.042, 0.8197, 0.7539], ["O", "4c", 0.0733, 0.9242, 0.1034], ["O", "4c", 0.0805, 0.4111, 0.6265], ["O", "4c", 0.1254, 0.6905, 0.4507], ["O", "4c", 0.1303, 0.1407, 0.4877], ["O", "4c", 0.133, 0.2269, 0.9997], ["O", "4c", 0.1328, 0.4187, 0.8031], ["O", "4c", 0.1349, 0.9767, 0.3037], ["O", "4c", 0.1421, 0.7835, 0.9378], ["O", "4c", 0.2228, 0.9263, 0.0998], ["O", "4c", 0.2413, 0.473, 0.5905]]}}, "values": {"formation_energy_eV_per_atom": -2.847, "energy_above_hull_meV_per_atom": 14, "cohesive_energy_eV_per_atom": 5.9, "band_gap_eV": 6.34, "gap_is_direct": false, "least_direct_gap_eV": 6.38, "density_g_per_cm3": 2.09, "volume_Å3_per_atom": 16.17, "magnetic_order": "none", "dimensions_of_bonding": 3, "is_polar": true, "nearest_neighbours_Å": {"P–O": 1.52, "Al–O": 1.73}, "neighbours": {"Al1, Al2 and Al3": "4 O at 1.73 to 1.74 Å [AlO₄ tetrahedron]", "P1, P2 and P3": "4 O at 1.52 to 1.53 Å", "O1, O2, O3, O4, O5, O6, O7, O8, O9, O10, O11 and O12": "1 P at 1.52 to 1.53 Å and 1 Al at 1.73 to 1.74 Å (P–O–Al 142 to 153°)"}, "lowest_mixture_of_other_formulas": [{"formula": "AlP3O9", "space_group": "P2_1/c", "share_of_atoms": 0.542, "formation_energy_eV_per_atom": -2.554, "structure_is_from": "the Materials Project"}, {"formula": "Al3O3(PO4)", "space_group": "R3m", "share_of_atoms": 0.458, "formation_energy_eV_per_atom": -3.046, "structure_is_by_analogy": true}], "energy_above_that_mixture_meV_per_atom": -67}, "measured": ["Measured at an unlisted temperature: a = 16.444 Å, b = 5.108 Å, c = 13.485 Å and β = 91.74° (Kirchner et al., Microporous and Mesoporous Materials 39, 319, 2000; COD 1526644). The relaxed volume is 2.8% larger. In the measured cell, the relaxed fractional coordinates put the farthest atom 0.46 Å from its measured place. One P atom's 4 nearest O in the measured crystal lie at a mean of 1.58 Å, and in the relaxed one the same atoms lie at a mean of 1.53 Å. One Al atom's 4 nearest O in the measured crystal lie at a mean of 1.78 Å, and in the relaxed one the same atoms lie at a mean of 1.74 Å. Either the calculation or the measurement may be at fault, since published coordinates are often much less sure than the cell.", "Measured on AlPO4 (phase not stated): density 2.59 g/cm³ (298 K, hexagonal).", "Measured on AlPO4 (berlinite, P3121): density 2.618 g/cm³ (calculated from X-ray cell).", "Measured on AlPO4 (phase not stated): density 2566 kg/m³ (298 K).", "Measured on AlPO4 (phase not stated): formation enthalpy -1733 kJ/mol (298 K).", "Measured on AlPO4 (berlinite, hexagonal, P3121): formation enthalpy -1734 kJ/mol (298 K).", "Measured on AlPO4 (phase not stated): formation enthalpy -1733.8 kJ/mol (single crystal, 298 K).", "Measured on AlPO4 (phase not stated): optical gap 8.1 eV.", "Measured: volume 15.72 Å³/atom (diffraction)."], "notes_on_the_results": {"notes": ["DFT reaches this structure both by itself and after a learned potential has taken the relaxation's first steps. No distortion of lower symmetry was looked for, except any that an order of spins or orbitals brings, so the crystal may be unstable against one.", "The crystal's relaxation moved far from the starting structure.", "Through its 4 O, each Al shares corners with 4 P. Through its 4 O, each P shares corners with 4 Al.", "The crystal lies 14 meV per atom above another structure of this formula, a measured one (COD 9010367) in space group P3_121. That structure has a formation energy of −2.860 eV per atom and 12.9 Å³ per atom, and is listed with 18 atoms in its primitive cell. On its own mesh of k-points, that structure's gap is 6.5 eV in r²SCAN.", "No moments survive from a start with parallel spins.", "The band gap is indirect, from the zone-boundary point k = (1, 0, 0) to Γ. The least direct gap lies at Γ. Here k is in the reciprocal axes of the conventional cell."]}, "run_times": {"relaxation_and_ground_state": ["The learned potential PET-MAD, first guess at the structure, which DFT may not use (36 atoms): 14 s on 4 vCPUs (Intel Xeon).", "r²SCAN single point, 3 runs (36 atoms): from 16 s (24 k-points, spin-polarised) to 21 s (80 k-points) on 16 vCPUs (AMD EPYC), summing to 56 s.", "r²SCAN relaxation, 2 runs (36 atoms, 6 steps): 15 s (15 k-points) and 20 s (24 k-points) on 16 vCPUs (AMD EPYC).", "r²SCAN single point with band energies, 2 runs (36 atoms, 24 k-points): 12 s (bands at 10 k-points) and 25 s (bands at 34 k-points) on 16 vCPUs (AMD EPYC).", "Together these used 35 vCPU-minutes."]}}